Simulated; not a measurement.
{"formula": "Ba3GaO", "space_group": "Pm-3m", "property": "Bader charges", "method": {"name": "r²SCAN+rVV10, with Bader's analysis of the density", "program": "our DFT code", "known_error": "In our tests on over 100 crystals, our DFT code's and VASP's mean charges of an element differed by 0.01 e in the median, and by about 0.3 e at most, in perchlorates, where our DFT code's match a calculation with all the electrons."}, "notes": ["A Bader charge is not an oxidation state: in a salt it's usually smaller, and in an alloy it also counts how the atoms share the space.", "Our own script averages the atoms' charges, and gives any maximum of the density on a bond between two like atoms of a non-metal or metalloid to those atoms.", "Electrons between the atoms, as in an electride, count as an atom's unless the density has a maximum there."], "caution": "The crystal's structure or ground state is in some doubt; see the notes after the results.", "values": {"mean_charges_e": {"Ba": 1.13, "Ga": -1.89, "O": -1.49}, "mean_basin_volumes_Å3": {"Ba": 30.1, "Ga": 51.3, "O": 15.8}}, "structure": {"cell": {"a": 5.4}, "sites": [["Ba", "3c", 0, 0.5, 0.5], ["Ga", "1a", 0, 0, 0], ["O", "1b", 0.5, 0.5, 0.5]], "relaxed_in": "r²SCAN+rVV10", "starting_structure": "a calculated one from the Alexandria database"}, "ground_state": {"method": "r²SCAN+rVV10", "program": "our DFT code", "energy_above_hull_meV_per_atom": 22, "magnetic_order": "ferromagnetic"}, "notes_on_the_results": {"notes": ["The remaining notes are on the crystal's structure and ground state.", "The crystal lies 22 meV per atom above another structure of this formula, one built by analogy with a form of Ba₃GaH, in space group Pnma.", "DFT often gives a metal weak moments that the real one lacks, so this one's may not be real."]}, "run_times": {"this_property": ["Our DFT code, r²SCAN+rVV10 single point with Bader charges (5 atoms, 9×9×9 k-mesh, spin-polarised): 29 s on 4 vCPUs (AMD EPYC)."]}}